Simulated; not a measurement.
{"formula": "Y2CuO4", "space_group": "Cmce", "property": "electric field gradients and quadrupole couplings", "method": {"name": "r²SCAN", "program": "dft", "known_error": "In our tests on 74 crystals, none a known magnet or with a U, 83 quadrupole couplings lay typically 10% from the measured ones, but small ones can be far off, and in four salts with nearly degenerate d orbitals Fe's Mössbauer splittings were mostly 1.6 to 3 times too large."}, "notes": ["The gradients are for atoms at rest. Vzz is the tensor's principal value of largest size. A coupling is the size of eQVzz/h, for the isotope's tabulated quadrupole moment Q (Stone, IAEA, INDC(NDS)-0833, 2021). A site's number counts its element's sites in the structure's order.", "The gradients are those of the magnetic state, whose order, uneven filling of the orbitals or slight distortion can give a site a gradient or an asymmetry that the structure's symmetry forbids. Where it makes a site's atoms differ, the largest is given. An NQR line leaves out the hyperfine field of that order, which would split it.", "The remaining notes are on the crystal's structure and ground state.", "r²SCAN can choose the wrong magnetic order, or give one to a crystal that really has none."], "caution": "Some of these results are doubtful; see the notes after them.", "structure": {"cell": {"a": 11.766, "b": 5.454, "c": 5.451}, "sites": [["Y", "8d", 0.3467, 0, 0], ["Cu", "4a", 0, 0, 0], ["O", "8e", 0.25, 0.2416, 0.25], ["O", "8f", 0, 0.2058, 0.7064]], "relaxed_in": "r²SCAN", "starting_structure": "a calculated one from the Materials Project"}, "values": {"sites": {"Y": {"Vzz_1e21_V_per_m2": 4.16, "asymmetry": 0.91}, "Cu": {"Vzz_1e21_V_per_m2": -2.76, "asymmetry": 0.08, "Vzz_axis": "along a", "isotope": "63Cu", "quadrupole_coupling_size_MHz": 14.7, "highest_NQR_line_MHz": 7.34}, "O1": {"Vzz_1e21_V_per_m2": 0.93, "asymmetry": 0.03, "isotope": "17O", "quadrupole_coupling_size_MHz": 0.576, "highest_NQR_line_MHz": 0.173}, "O2": {"Vzz_1e21_V_per_m2": 10.8, "asymmetry": 0.12, "isotope": "17O", "quadrupole_coupling_size_MHz": 6.7, "highest_NQR_line_MHz": 2.0}}}, "ground_state": {"method": "r²SCAN", "program": "dft", "energy_above_hull_meV_per_atom": 19, "magnetic_order": "antiferromagnetic"}, "notes_on_the_results": {"notes": ["By Löwdin's projections, Cu's d orbitals hold 9.35 electrons, and dxy + dx²−y² − (dxz + dyz)/2 − dz² is −0.48, with z along the axis of Vzz. These counts move charge from anions to cations, so they compare only between sites with like neighbours, and to about 0.03 electron. A positive imbalance makes Vzz more positive, but uneven p orbitals, which aren't counted, often outweigh it.", "Where the asymmetry is near 1, Vzz's sign and axis say little.", "The remaining notes are on the crystal's structure and ground state.", "An estimate puts this formula's other structure higher. It rests on a stored DFT result in the DFT code's r²SCAN+rVV10, shifted by a fit to the scale of the DFT code's r²SCAN. Only the shift depends on a structure that a learned potential relaxed.", "Without a U, the gap in r²SCAN of a compound with moments on an open d shell can be several times too narrow."]}, "run_times": {"this_property": ["r²SCAN single point with electric field gradients (14 atoms, 200 k-points, spin-polarised): 23 s on 16 vCPUs (AMD EPYC).", "r²SCAN single point (14 atoms, 200 k-points, spin-polarised): 28 s on 16 vCPUs (AMD EPYC).", "Together these used 14 vCPU-minutes."]}}